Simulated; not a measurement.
{"formula": "Ba3Zn11", "space_group": "Immm", "property": "plasma frequency and Fermi velocity", "method": {"name": "r²SCAN", "program": "The DFT code and BoltzTraP2 26.3.1", "known_error": "In our tests on 28 metals, its plasma frequencies missed the measured ones by 13% in the median and were mostly too high, most of all in the magnets Fe and FeSn, at 1.7 and 2.6 times the measured."}, "notes": ["BoltzTraP2 interpolated the bands from 2106 irreducible k-points. The sums over the Fermi surface are at 300 K, without spin–orbit coupling. The plasma frequency is Drude's, unscreened. All electrons are taken to have one mean free path λ, which isn't calculated. Correlations that make electrons heavier are left out."], "structure": {"cell": {"a": 4.397, "b": 11.41, "c": 12.592}, "sites": [["Ba", "2a", 0, 0, 0], ["Ba", "4i", 0, 0, 0.2986], ["Zn", "2d", 0.5, 0, 0.5], ["Zn", "4h", 0, 0.2406, 0.5], ["Zn", "8l", 0, 0.2928, 0.1035], ["Zn", "8l", 0, 0.2997, 0.3082]], "relaxed_in": "r²SCAN", "starting_structure": "a calculated one from the Alexandria database"}, "values": {"plasma_frequency_eV": 3.71, "rms_fermi_velocity_1e5_m_per_s": 4.96, "resistivity_times_mean_free_path_1e-16_ohm_m2": 19.7, "lowest_plasma_frequency_eV": 3.17, "highest_plasma_frequency_eV": 4.0, "resistivity_times_mean_free_path_along_best_axis_1e-16_ohm_m2": 15.8, "resistivity_times_mean_free_path_along_worst_axis_1e-16_ohm_m2": 25.0}, "ground_state": {"method": "r²SCAN", "program": "dft", "energy_above_hull_meV_per_atom": 62, "magnetic_order": "none"}, "notes_on_the_results": {"notes": ["The plasma frequency is 4.00 eV along c, 3.91 along a and 3.17 along b, with a root mean square of 3.71. On their own k-mesh, these sums have 0.48 states per eV and atom at the Fermi level.", "The resistivity times λ is 15.8 × 10⁻¹⁶ Ω m² along a, 20.2 along c and 25.0 along b, with a harmonic mean of 19.7."]}, "run_times": {"this_property": ["r²SCAN single point with band energies, 9 runs (14 atoms, 160 k-points): from 19 s (bands at 54 k-points) to 2.4 min (bands at 2,106 k-points) on 16 vCPUs (Intel Xeon), summing to 7.5 min.", "BoltzTraP2, band interpolation and Boltzmann transport, 5 runs (14 atoms): from 3 s (8 bands, 54 irreducible k-points) to 27 s (9 bands, 2,106 irreducible k-points) on 4 vCPUs (AMD EPYC), summing to 48 s.", "Together these used 2.0 vCPU-hours."]}}